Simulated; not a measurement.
{"formula": "TlGaMo2O8", "space_group": "P-3m1", "property": "orbital make-up of the electronic states", "method": {"name": "r²SCAN, with Löwdin's projections of the states", "program": "our DFT code", "known_error": "In our tests on 61 crystals, our DFT code and VASP agreed within 0.05 eV on a centre and 1 point on a share nine times in ten, but another choice of orbitals often changes a share by 10 to 60% of itself, and typically moves a centre by 0.1 eV, or by 0.3 for an early metal's d and 0.7 for a metal's p."}, "notes": ["Our DFT code projects the states on free atoms' orbitals, made orthogonal by Löwdin's method, and our own script averages over energy, so counts and shares are approximate.", "A shell's centre is the mean energy of the middle 80% of its filled states, over all its element's atoms, and its marks are the means around their 10% and 90% points. Its count includes its share of the bonds, so a formally empty shell has one too.", "What a shell has below the lowest energy that is counted, as in the 2s bands of N, O and F, is left out, so its count can be short.", "Energies are from the valence-band top, and states are counted down to −12 eV, or −17 for Tl 6s and Ga 4s. A shell may have gaps between its marks, so its centre is a mean and needn't be a level. Weight in a distant band can pull a mark far out, and the centre too.", "The shares of the highest filled and the lowest empty state are means over any states that are degenerate with them. Those within 0.3 eV can differ, since a flatter band nearby can outweigh that state.", "The rest of the states lies in shells that aren't named, such as most elements' outer s, or in no orbital, as between the atoms. Most metals' empty p shells aren't projected on, so their neighbours' counts and shares take in part of that weight.", "These states are calculated without spin–orbit coupling, which would split Tl 6p.", "The remaining notes are on the crystal's structure and ground state.", "In a wide-gap oxide of Ti, V, Nb, Ta, Mo or W, the gap in r²SCAN is typically 0 to 15% below the measured edge of absorption, by our tests."], "structure": {"cell": {"a": 5.651, "c": 7.361}, "sites": [["Tl", "1a", 0, 0, 0], ["Ga", "1b", 0, 0, 0.5], ["Mo", "2d", "1/3", "2/3", 0.2677], ["O", "2d", "1/3", "2/3", 0.0338], ["O", "6i", 0.1606, 0.8394, 0.3426]], "relaxed_in": "r²SCAN", "starting_structure": "a calculated one from the Open Quantum Materials Database"}, "values": {"filled_shells": {"Tl 6s": {"electrons_per_atom": 1.9, "centre_eV": -1.62, "lower_mark_eV": -4.2, "upper_mark_eV": -0.1}, "Tl 6p": {"electrons_per_atom": 0.4, "centre_eV": -2.32, "lower_mark_eV": -3.9, "upper_mark_eV": -0.8}, "Ga 4s": {"electrons_per_atom": 0.4, "centre_eV": -6.34, "lower_mark_eV": -6.4, "upper_mark_eV": -4.9}, "Ga 4p": {"electrons_per_atom": 0.7, "centre_eV": -4.33, "lower_mark_eV": -5.0, "upper_mark_eV": -1.9}, "Mo 4d": {"electrons_per_atom": 3.4, "centre_eV": -3.56, "lower_mark_eV": -4.9, "upper_mark_eV": -2.2}, "O 2p": {"electrons_per_atom": 4.8, "centre_eV": -1.91, "lower_mark_eV": -4.5, "upper_mark_eV": -0.3}}, "shares_within_0.3_eV_of_the_valence_band_top_percent": {"O 2p": 85, "Tl 6s": 12, "Mo 4d": 1, "the rest": 2}, "shares_within_0.3_eV_of_the_conduction_band_bottom_percent": {"Mo 4d": 55, "O 2p": 33, "Tl 6p": 4, "Ga 4s": 2, "Ga 4p": 1, "the rest": 5}, "shares_of_the_highest_filled_state_percent": {"O 2p": 65, "Tl 6s": 31, "Mo 4d": 1, "the rest": 3}, "shares_of_the_lowest_empty_state_percent": {"Mo 4d": 54, "O 2p": 30, "Ga 4s": 6, "Tl 6p": 3, "the rest": 8}}, "ground_state": {"method": "r²SCAN", "program": "our DFT code", "energy_above_hull_meV_per_atom": 6, "magnetic_order": "none"}, "run_times": {"this_property": ["Our DFT code, r²SCAN single point with density of states (12 atoms, 100 k-points, 1,152-point k-mesh for the density of states): 9 s on 16 vCPUs (AMD EPYC)."]}}